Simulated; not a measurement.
{"formula": "BaSrPt2As2", "space_group": "P-3m1", "property": "plasma frequency and Fermi velocity", "method": {"name": "r²SCAN+rVV10", "program": "The DFT code and BoltzTraP2 26.3.1", "known_error": "In our tests on 28 metals, its plasma frequencies missed the measured ones by 13% in the median and were mostly too high, most of all in the magnets Fe and FeSn, at 1.7 and 2.6 times the measured."}, "notes": ["BoltzTraP2 interpolated the bands from 449 irreducible k-points. The sums over the Fermi surface are at 300 K, without spin–orbit coupling. The plasma frequency is Drude's, unscreened. All electrons are taken to have one mean free path λ, which isn't calculated. Correlations that make electrons heavier are left out."], "structure": {"cell": {"a": 4.278, "c": 9.256}, "sites": [["Ba", "1a", 0, 0, 0], ["Sr", "1b", 0, 0, 0.5], ["Pt", "2d", "1/3", "2/3", 0.263], ["As", "2d", "1/3", "2/3", 0.7422]], "relaxed_in": "r²SCAN+rVV10", "starting_structure": "a calculated one from the Alexandria database"}, "values": {"plasma_frequency_eV": 4.62, "rms_fermi_velocity_1e5_m_per_s": 5.18, "resistivity_times_mean_free_path_1e-16_ohm_m2": 15.2, "lowest_plasma_frequency_eV": 1.35, "highest_plasma_frequency_eV": 5.58, "resistivity_times_mean_free_path_along_best_axis_1e-16_ohm_m2": 11.0, "resistivity_times_mean_free_path_along_worst_axis_1e-16_ohm_m2": 65.6}, "ground_state": {"method": "r²SCAN+rVV10", "program": "dft", "energy_above_hull_meV_per_atom": 23, "magnetic_order": "none"}, "notes_on_the_results": {"notes": ["The plasma frequency is 5.58 eV in the ab plane and 1.35 along c, with a root mean square of 4.62. On their own k-mesh, these sums have 0.75 states per eV and atom at the Fermi level.", "The resistivity times λ is 11.0 × 10⁻¹⁶ Ω m² in the ab plane and 65.6 along c, with a harmonic mean of 15.2."]}, "run_times": {"this_property": ["r²SCAN+rVV10 single point with band energies (6 atoms, 405 k-points, bands at 68 k-points): 15 s on 4 vCPUs (AMD EPYC).", "r²SCAN+rVV10 single point with band energies, 4 runs (6 atoms, 405 k-points): from 7 s (bands at 165 k-points) to 13 s (bands at 320 k-points) on 16 vCPUs (AMD EPYC), summing to 43 s.", "BoltzTraP2, band interpolation and Boltzmann transport, 3 runs (6 atoms, 4 bands): from 6 s (68 irreducible k-points) to 7 s (165 irreducible k-points) on 4 vCPUs (Intel Xeon), summing to 19 s.", "Together these used 14 vCPU-minutes."]}}